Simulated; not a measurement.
{"title": "Selective deposition: binding and first reactions of Mo(CO)₆ [hexacarbonylmolybdenum] on β-Si₃N₄(0001) with 6.0 Si–H and 6.0 NH per nm²", "notation": "A star marks what is bound to the surface. CO is carbonyl.", "series": [{"series": "Selective deposition: Mo(CO)₆ [hexacarbonylmolybdenum] on each surface", "what_changes": "the surface"}, {"series": "Selective deposition: each precursor on β-Si₃N₄(0001) with 6.0 Si–H and 6.0 NH per nm²", "what_changes": "the precursor"}], "method": {"slab": "The slab was cut from the bulk crystal, with five atomic planes. Its lowest layers are held at the bulk's places, and their cut bonds are capped with H. Its top was annealed with the learned potential PET-MAD-S 1.6, and r²SCAN+rVV10 then chose among several forms. For this record DFT relaxed all but the 60 held atoms of the slab's 141 (Si₄₅N₆₀H₃₆), in a periodic cell of 13.16 by 13.16 Å at 120° (1.50 nm²) that is 30 Å high.", "dft": "Plane-wave PAW DFT, with a cutoff of 540 eV (around which the plane waves fade out), the Γ point alone, Gaussian smearing of 0.01 eV and a dipole correction. Each gas is one molecule in a box, at the same cutoff. Structures were converged on r²SCAN+rVV10's own forces, to 0.03 eV/Å unless a doubt says otherwise, by our optimiser, in which a learned potential only chooses the next point. Each energy is then a single point with a search for lower electronic states, magnetic ones included. The values in HSE06-D3(BJ), optB88-vdW, rev-vdW-DF2 and ωB97M-V are such single points on r²SCAN+rVV10's structures, and not those methods' own minima or saddles.", "search_for_poses": "Poses of the whole molecule were proposed by the learned potential PET-MAD-S 1.6.0 and another learned potential, from 240 starts and by brief heating. DFT relaxed 6 of the lowest. The bound state is the lowest that stayed whole, of those and of the reactions' own starts, and a lower one may exist.", "search_for_reactions": "The sorts of reaction were chosen by rule, from the molecule's groups and the face's sites. Each was searched with the potential PET-MAD (PET-MAD-S 1.6, learned from r²SCAN without spin), with D3(BJ) added, from many docked starts at a few sites of each kind and from the lowest poses, by climbing from half-made bonds and by driving them. A second search with a learned potential proposed further paths. DFT followed the likeliest paths of the likeliest sorts, going by their tops and by how firmly their products are held. A product is its own path's, and a lower one may lie at another site. No barrier was searched for between the gas, the bound state and a path's own start. A lower path, or another reaction altogether, may exist.", "warnings": "The optimiser's points go through the program's interface for dynamics, which can warn of a trajectory's energy whenever the search jumps to an unrelated structure. A real change of electronic state at a given structure shows against its single point, and is then listed as a doubt.", "states": "All of these are r²SCAN+rVV10's, unless a key names another method. An atom's number is its place in the cell, and a bonded neighbour is any atom within about 1.3 times the sum of the covalent radii, which at a saddle can be a mere contact. An imaginary wavenumber is from DFT's curvature along a direction that the optimiser's model gave, so its size is a lower limit. A slab's gap and edges are those of the whole thin slab at its k-points, surface states and underside included, so they aren't the material's own. Where a molecule has no bound empty level, its LUMO is a state of its box. The dipole is the whole cell's, and is positive where its positive end is on top. Positions are those of the molecule and the atoms that hold it, with the vacuum along +z."}, "known_errors": ["This method's transition states missed our check against measurements: r²SCAN+rVV10 put 18 of 19, mostly of small molecules on silicon and metals, lower against the gas than experiments do, and was off by 0.38 eV on average (76% of their mean size, or 3.7 decades in a rate at 250 °C), and rev-vdW-DF2 by 0.30 eV (59%). A second check judged r²SCAN+rVV10's mean errors by pass marks that we fixed beforehand. Its measurements are mostly of small molecules, and its desorptions mostly of weakly bound ones, near 200 K. The 55 free-energy barriers to desorption from metals were 22% off, mostly too high, which passes, but is no better than guessing one value for all (rev-vdW-DF2 was 30% off, mostly too low, and misses). Without Au and Ag r²SCAN+rVV10's error is 32%, which would miss. The 31 on bare oxides and graphite were 18% off, which passes (rev-vdW-DF2 was 29% off, and misses). The 20 prefactors of desorption were 1.5 decades off, mostly too high, which only just passes, but is no better than guessing one value for all. The 16 free-energy barriers to a first reaction on metals were 26% off, mostly too low, which misses (rev-vdW-DF2 was 26% off, mostly too low, and misses). The 14 free-energy barriers to a layer's decomposition on metals were 51% off, mostly too high, which misses, and is no better than guessing one value for all (rev-vdW-DF2 was 50% off, and misses). The worst was four times too high, in a perfect layer that left its fragments no free site, and 3 more layers gave no value. The 10 chances that a precursor reacts at a collision were 4.2 decades off, too high in 8, which misses, and is no better than guessing one value for all (rev-vdW-DF2 was 4.0 decades off, too high in 8, and misses). About half of those references are our estimates from the dose that saturates a face, whereas the calculation is for its best site. The 12 chances that H₂ or CH₄ reacts at a collision with a metal were 1.6 decades off, too high in 12, which passes (rev-vdW-DF2 was 1.0 decades off, too high in 10, and passes). The 43 full layers' densities were 27% off, which misses. On metals the outcome was right for 42 of 43 molecules that react on heating, and 18 of 27 that leave whole, which misses. Another 5 of its slowest cases hadn't ended. No rate was checked for a precursor of Mo, Ru or Hf, on a native oxide, or for any precursor on a layer.", "In r²SCAN+rVV10, 39 bound states moved by 0.02 eV on average (1% of the binding), and by 0.2 eV at most. The tops of 34 fastest reactions moved by 0.11 eV (11% of the barrier): four were lower by 0.1 to 0.5 eV, and three were higher, the worst by 0.8 and 1.2 eV. Once a slower reaction's top fell by 0.5 eV, which made it the fastest. Both searches share their potentials and their rules for sites, so they can miss the same path.", "Outside the rates, energies are electronic ones, extrapolated to no smearing, with no zero-point, thermal or entropy terms and no spin–orbit coupling. They hold for this slab and coverage, and the slab's size wasn't varied for this case.", "The face is one ideal slab, without steps, defects or impurities other than any that its description names, and it carries one such molecule in each cell.", "These are calculated steps on ideal slabs, and no forecast of whether or where a film grows, even where the methods agree. A rule that we built on such steps called 22 of 50 published cases of selective deposition rightly (44%), where always saying “no selectivity” gets 25."], "doubts": ["The crystal's own narrow channels run straight through the slab, to its held back."], "binding": {"value": {"quantity": "adsorption energy, which is negative where it binds. With its sign turned it's the barrier to desorption, if none lies in the way of adsorption", "eV": {"r²SCAN+rVV10": -0.47, "HSE06-D3(BJ)": -0.59, "optB88-vdW": -0.57, "rev-vdW-DF2": -0.38, "ωB97M-V": -0.54}, "agreement": "The slab's 5 methods with dispersion agree on the sign, and span 0.21 eV, or 45% of r²SCAN+rVV10's value."}, "relaxed_poses_above_the_lowest_in_r²SCAN+rVV10_eV": "0.00, 0.00, 0.00, 0.00, 0.02, 0.03. These are the relaxations' own energies, before any search for a lower magnetic state.", "held_by": "no bond or hydrogen bond, going by distances", "shortest_distances_Å": {"its O to the face's H": 2.4}, "states": {"the surface alone": {"bonded_neighbours_Å": {"H124": "N100 1.01", "H130": "N97 1.01"}, "bader_charges_e": {"H124": 0.39, "H130": 0.39}, "gap_eV": {"r²SCAN+rVV10": 4.58, "HSE06-D3(BJ)": 4.99}, "band_edges_from_the_vacuum_eV": {"r²SCAN+rVV10": {"highest_filled": -5.17, "lowest_empty": -0.59}, "HSE06-D3(BJ)": {"highest_filled": -5.73, "lowest_empty": -0.74}}, "dipole_e_Å": -0.03}, "the free molecule": {"bonded_neighbours_Å": {"Mo142": "C151 2.05, C143 2.05, C149 2.05, C147 2.05, C145 2.05, C153 2.05", "O144": "C143 1.14"}, "bader_charges_e": {"Mo142": 1.45, "O144": -1.18}, "homo_lumo_gap_eV": {"r²SCAN+rVV10": 3.91, "HSE06-D3(BJ)": 4.64}}, "the bound molecule": {"bonded_neighbours_Å": {"H124": "N100 1.01", "H130": "N97 1.01", "Mo142": "C143 2.04, C151 2.05, C147 2.05, C153 2.06, C149 2.06, C145 2.07", "O144": "C143 1.15"}, "bader_charges_e": {"H124": 0.4, "H130": 0.4, "Mo142": 1.45, "O144": -1.21, "sum over the atoms from the gas": -0.03}, "gap_eV": {"r²SCAN+rVV10": 2.4, "HSE06-D3(BJ)": 3.38}, "dipole_e_Å": 0.0}}, "vibrations": {"method": "r²SCAN+rVV10, harmonic, with imaginary wavenumbers written as negative", "moving_atoms": "C6MoO6", "zero_point_energy_less_the_reactants_eV": 0.01, "wavenumbers_per_cm": [2163, 2072, 2067, 2049, 2042, 2010, 621, 619, 615, 529, 528, 523, 485, 483, 483, 426, 412, 404, 390, 387, 385, 342, 340, 338, 96, 92, 89, 85, 81, 76, 64, 63, 61, 37, 34, 28, 22, 16, 13]}, "positions_Å": "N97 6.43 -1.43 12.96; N100 4.60 2.49 12.95; H124 4.57 1.93 13.80; H130 5.99 -1.05 13.78; Mo142 2.37 -0.89 17.49; C143 3.72 -0.30 16.08; O144 4.50 0.04 15.32; C145 0.77 -0.35 16.30; O146 -0.15 -0.03 15.70; C147 2.39 1.02 18.25; O148 2.41 2.08 18.67; C149 2.36 -2.82 16.77; O150 2.36 -3.91 16.42; C151 3.93 -1.40 18.72; O152 4.80 -1.68 19.40; C153 1.04 -1.46 18.95; O154 0.31 -1.78 19.77"}, "other_sorts_that_were_searched": [{"sort": "loss of its CO to the gas", "equation": "Mo(CO)₆ → Mo(CO)₅* + CO", "outcome": "What stays took another site. Nor did the potential find a product that holds together."}], "rates": {"about": "Rates are by transition-state theory, from each named method's energies on r²SCAN+rVV10's structures, with a value for each temperature. The spread is the range of the methods' logarithms. rev-vdW-DF2 and optB88-vdW are close kin, so their agreement shows little. Gases are ideal, with their translation, rigid rotation, symmetry number and spin. Calculated vibrations are r²SCAN+rVV10's harmonic ones, of the whole molecule and of the surface's light atoms that it engages. A small imaginary one counts as real, and any under 50 cm⁻¹ is raised to that. Every site is taken to cover 0.2 nm², to match the calculated one, to ignore its neighbours and to trap each molecule that strikes it while it's empty. Desorption follows from that by detailed balance. “At once” marks a constant over kT/h, about 10¹³ s⁻¹, where this theory fails and no spread is given. Tunnelling, other conformers and a weakly bound molecule's free gliding are left out, so the spread isn't the whole error. These are single steps on an ideal face, and not rates of growth.", "celsius": [150, 250, 350, 450], "gas_pressure_Pa": 10, "log10_collisions_with_a_site_per_second": [4.2, 4.2, 4.1, 4.1], "the_whole_molecule": {"vibrations": "calculated", "entropy_of_adsorption_J_per_mol_K_at_250_C_and_1_bar": -166, "desorption": {"log10_rate_constant_per_second": {"r²SCAN+rVV10": [12.3, "at once", "at once", "at once"], "rev-vdW-DF2": ["at once", "at once", "at once", "at once"], "optB88-vdW": [11.2, 12.2, 12.9, "at once"], "HSE06-D3(BJ)": [10.9, 12.0, 12.7, "at once"], "ωB97M-V": [11.5, 12.5, "at once", "at once"]}}, "log10_share_of_sites_taken_if_it_did_not_react": {"r²SCAN+rVV10": [-8.1, -9.0, -9.6, -10.0], "rev-vdW-DF2": [-9.2, -9.8, -10.3, -10.6], "optB88-vdW": [-7.0, -8.1, -8.8, -9.3], "HSE06-D3(BJ)": [-6.7, -7.8, -8.6, -9.1], "ωB97M-V": [-7.3, -8.3, -9.0, -9.5], "spread": [2.5, 2.0, 1.7, 1.5]}}}, "run_times": ["placing of the adsorbate's starts, by geometry alone: 5 s on 4 vCPUs (AMD EPYC).", "relaxations with a learned potential, and not DFT, 2 runs (154 atoms): 2 to 73 s each on one shared H100.", "anneals by molecular dynamics, and relaxations with a learned potential, and not DFT (154 atoms): 40 s on one shared H100.", "search for poses with the learned potential PET-MAD-S 1.6.0 and D3 (154 atoms): 2,161 s on 16 vCPUs (AMD EPYC).", "r²SCAN+rVV10 relaxation, with the learned potential PET-MAD choosing the steps, 8 runs (141 to 154 atoms): 61 to 495 s each on 16 vCPUs (Intel Xeon).", "r²SCAN+rVV10 single point, with a search for lower electronic states, 3 runs (141 to 154 atoms): 96 to 130 s each on 16 vCPUs (AMD EPYC, Intel Xeon).", "r²SCAN+rVV10 relaxation of a molecule in the DFT code, with the learned potential PET-MAD choosing the steps (13 atoms): 85 s on 8 vCPUs (AMD EPYC).", "r²SCAN+rVV10 single point of a molecule in the DFT code, with a search for lower electronic states (13 atoms): 46 s on 8 vCPUs (AMD EPYC).", "search for the step's paths with the learned potential PET-MAD and D3(BJ) (154 atoms): 11,522 s on 16 vCPUs (AMD EPYC).", "first guesses at the step's saddles with the learned potential PET-MAD and D3(BJ) (154 atoms): 651 s on 16 vCPUs (AMD EPYC).", "searches for saddles and their ends with a learned potential, and not DFT, 2 runs (154 atoms): 39 to 364 s each on one shared H100.", "r²SCAN+rVV10 search for saddles and their ends in the DFT code, with the learned potential PET-MAD choosing the steps (154 atoms): 3,821 s on 32 vCPUs (Intel Xeon).", "search for the lowest product with the learned potential PET-MAD and D3(BJ) (154 atoms): 511 s on 16 vCPUs (AMD EPYC).", "r²SCAN+rVV10 force constants by finite differences in the DFT code (154 atoms): 883 s on 16 vCPUs (AMD EPYC).", "r²SCAN+rVV10 force constants by finite differences in the DFT code (13 atoms): 432 s on 8 vCPUs (AMD EPYC).", "rev-vdW-DF2 single point, with a search for lower electronic states, 2 runs (141 to 154 atoms): 31 to 64 s each on 16 vCPUs (AMD EPYC).", "optB88-vdW single point, with a search for lower electronic states, 2 runs (141 to 154 atoms): 55 to 101 s each on 16 vCPUs (Intel Xeon).", "HSE06-D3(BJ) single point, with a search for lower electronic states, 2 runs (141 to 154 atoms): 270 to 482 s each on 16 vCPUs (AMD EPYC, Intel Xeon).", "ωB97M-V single point, with a search for lower electronic states, 2 runs (141 to 154 atoms): 658 to 1,128 s each on 16 vCPUs (AMD EPYC, Intel Xeon).", "rev-vdW-DF2 single point of a molecule in the DFT code, with a search for lower electronic states (13 atoms): 25 s on 8 vCPUs (AMD EPYC).", "optB88-vdW single point of a molecule in the DFT code, with a search for lower electronic states (13 atoms): 25 s on 8 vCPUs (AMD EPYC).", "HSE06-D3(BJ) single point of a molecule in the DFT code, with a search for lower electronic states (13 atoms): 9 s on one H200.", "ωB97M-V single point of a molecule in the DFT code, with a search for lower electronic states (13 atoms): 17 s on one H200."]}